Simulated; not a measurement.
{"formula": "Cs4Mg3F10", "space_group": "Cmce", "property": "relaxed structure and formation energy", "method": {"name": "r²SCAN", "program": "dft", "known_error": "On oxides and halides in our tests, it missed measured formation enthalpies by 0.07 eV per atom and volumes by 1% on average. Its competing phases and elements may have used one too. Put on one zero, their energies agreed within 0.13 meV per atom in nine of ten, but about one magnetic run in fifty ended in another state."}, "notes": ["A learned potential took the relaxation's first steps, and DFT finished it. No distortion of lower symmetry was looked for, except any that an order of spins or orbitals brings, so the crystal may be unstable against one.", "The hull is built from a list of measured and predicted phases of these elements, in the same method. Most of those were relaxed by a learned potential and then loosely by DFT, which in a few left the potential's cell as it was.", "A label such as Cs1 counts that element's sites, in the structure's order.", "The formation energy is relative to bcc Cs, hcp Mg and F₂ molecules.", "Our list of phases has no other structure of this formula, so none was compared.", "The gap of a halide in r²SCAN is typically 25 to 35% too narrow, by our tests."], "values": {"formation_energy_eV_per_atom": -3.444, "energy_above_hull_meV_per_atom": 0, "cohesive_energy_eV_per_atom": 4.42, "band_gap_eV": 7.36, "gap_is_direct": false, "least_direct_gap_eV": 7.38, "density_g_per_cm3": 4.34, "volume_Å3_per_atom": 17.88, "magnetic_order": "none", "dimensions_of_bonding": 3, "is_polar": false, "nearest_neighbours_Å": {"Mg–F": 1.91, "Cs–F": 2.93}, "neighbours": {"Cs1": "10 F at 2.93 to 3.18 Å", "Cs2": "11 F at 3.04 to 3.48 Å", "Mg1": "6 F at 1.98 Å [MgF₆ octahedron, angles 81 to 99°]", "Mg2": "6 F at 1.91 to 2.08 Å [MgF₆ octahedron, angles 77 to 101°]", "F1": "2 Mg at 1.99 Å (174° apart) and 4 Cs (2 at 3.18 and 2 at 3.25 Å)", "F2 and F4": "2 Mg at 1.98 to 2.08 Å (85° apart) and 4 Cs at 3.00 to 3.24 Å", "F3": "1 Mg at 1.91 Å and 5 Cs at 2.93 to 3.48 Å"}, "shortest_distances_of_other_pairs_Å": {"Mg–Mg": 2.73, "Cs–Mg": 3.68}, "lowest_mixture_of_other_formulas": [{"formula": "Cs7Mg6F19", "space_group": "C2/m", "share_of_atoms": 0.672, "formation_energy_eV_per_atom": -3.472, "structure_is_by_analogy": true}, {"formula": "Cs7Mg4F15", "space_group": "P2_1/c", "share_of_atoms": 0.328, "formation_energy_eV_per_atom": -3.38, "structure_is_by_analogy": true}], "energy_above_that_mixture_meV_per_atom": -2}, "measured": ["Measured at 293 K: a = 6.143 Å, b = 14.576 Å and c = 13.650 Å (European Journal of Solid State and Inorganic Chemistry 29, 679, 1992; COD 4030439). The relaxed volume is 0.5% smaller. In the measured cell, the relaxed fractional coordinates put every atom within 0.02 Å of its measured place.", "Measured: volume 17.97 Å³/atom (293 K, diffraction)."], "structure": {"cell": {"a": 6.127, "b": 14.559, "c": 13.628}, "sites": [["Cs", "8f", 0, 0.0509, 0.3612], ["Cs", "8f", 0, 0.246, 0.1071], ["Mg", "4a", 0, 0, 0], ["Mg", "8f", 0, 0.1166, 0.8427], ["F", "8e", 0.25, 0.3902, 0.25], ["F", "8f", 0, 0.0257, 0.1428], ["F", "8f", 0, 0.2478, 0.8518], ["F", "16g", 0.2101, 0.0962, 0.96]], "relaxed_in": "r²SCAN", "before_relaxation": {"source": "a measured one from the Crystallography Open Database", "space_group": "Cmce", "cell": {"a": 6.143, "b": 14.576, "c": 13.65}, "sites": [["Cs", "8f", 0, 0.0519, 0.3612], ["Cs", "8f", 0, 0.2458, 0.1062], ["Mg", "4a", 0, 0, 0], ["Mg", "8f", 0, 0.117, 0.8421], ["F", "8e", 0.25, 0.3902, 0.25], ["F", "8f", 0, 0.026, 0.1425], ["F", "8f", 0, 0.2473, 0.8515], ["F", "16g", 0.2099, 0.096, 0.9599]]}}, "notes_on_the_results": {"notes": ["Through its 6 F, Mg1 shares faces with 2 Mg. Through its 6 F, Mg2 shares a face with 1 Mg, and corners with 2 Mg (Mg–F–Mg 174°). That count leaves out Cs.", "The relaxed crystal is itself among the listed phases, one from the Materials Project, and the Materials Project or the COD lists a sample in its space group.", "No moments survive from a start with parallel spins.", "The band gap is indirect, from the zone-boundary point k = (0, 1, 0) to Γ. The least direct gap lies at Γ. Here k is in the reciprocal axes of the conventional cell."]}, "run_times": {"relaxation_and_ground_state": ["The learned potential PET-MAD, first guess at the structure, which DFT may not use (34 atoms): 14 s on 4 vCPUs (AMD EPYC).", "r²SCAN single point (34 atoms, 16 k-points, spin-polarised): 38 s on 4 vCPUs (AMD EPYC).", "r²SCAN single point (34 atoms, 80 k-points): 15 s on 16 vCPUs (AMD EPYC).", "r²SCAN relaxation (34 atoms, 16 k-points, 4 steps): 14 s on 16 vCPUs (AMD EPYC).", "r²SCAN single point with band energies, 2 runs (34 atoms, 16 k-points): 16 s (bands at 18 k-points) and 25 s (bands at 56 k-points) on 16 vCPUs (AMD EPYC).", "Together these used 22 vCPU-minutes."]}}